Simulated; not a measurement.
{"film": "amorphous In–Ga–Zn oxide (In:Ga:Zn = 1:1:2)", "defect": "one H in an oxygen vacancy", "method": "Plane-wave PAW DFT in VASP 6.6.1, with the potentials In_d, Ga_d_GW, Zn, O and H, at 450 eV, in a periodic amorphous cell of about 72 metal atoms, made self-consistent at the one k-point (¼, ¼, ¼). Each run begins with a rough one in PBEsol, which in a charged cell gives a BRMIX warning, as it starts from neutral atoms. Every run is a single point at a structure that r²SCAN relaxed in our DFT code, in a cell that a learned potential had quenched. A defect's structure is a minimum from a search about one site. It needn't be the lowest there, nor its charge the stable one. The cell has one defect for about 100 O, and a uniform background cancels any charge. Its O are matched to the perfect film's by the least movement, which also names any vacant site, and a distance from the defect is from the nearest of that site and its H. r²SCAN and LAK are meta-GGAs, and HSE06 is a screened hybrid. A quadrupole coupling, as NMR sees it, is C_Q = eQV_zz/h, where V_zz is the largest principal value in size of the electric field gradient at the nucleus, with the atoms at rest and no spin. η is that tensor's asymmetry, from 0 to 1, and near 1 the sign of C_Q means little. Q is 2.85783 for ²H, −25.58 for ¹⁷O, 772 for ¹¹⁵In, 107 for ⁷¹Ga and 122 for ⁶⁷Zn, in mb (Pyykkö, Mol. Phys. 116, 1328, 2018), the last good to 8%. The cores are frozen, so their polarisation is left out. The atoms described are any H, any hydroxyl's O, the nearest metal to any H on metal and, where electrons are trapped, the nearby metal or pair of metals whose spheres gain most s electrons in r²SCAN. Beside an H, those must also match the metals that hold the electrons in our DFT code. If that leaves no O or no metal, the most changed one is added, which is that within 4 Å whose 1s level the defect moves most, up or down. In, Ga and Zn count as bonded to O within 2.65, 2.35 and 2.5 Å, and to H within 2.45, 2.2 and 2.25, and H to O within 1.3.", "film's_making": "The film is modelled by 8 cubic, periodic and stoichiometric cells of 162 atoms, with no surface and no hydrogen of their own. A learned potential cooled each from a melt, at 30 K/ps from 1,900 to 700 K, at no pressure. Most compositions were cooled more slowly, but those like this one then tend to crystallise. r²SCAN relaxed the cells to zero pressure, though a cube keeps a shear stress of about 1 GPa, and aged them: it put a vacancy (neutral, and +2) or a proton at each O, or a hydride beside each metal atom, relaxed, undid that and relaxed again, and kept any form that was over 0.04 eV lower with no O–O or metal–metal bond. A wider search can still find lower ones. A sputtered or ALD film isn't made so, and its structure may differ.", "known_errors": "Against PySCF's r²SCAN with all electrons in 11 small molecules, the gradients at In, Ga and Zn were on average 10 to 12% too small with the usual potentials, and 2 to 4% with semicore ones, which free the next s and p shells. With either they were about 4% too small at O, and 3% too large at H. In four cells of amorphous InGaZnO₄, semicore potentials raised In's by 10%, Ga's by 9% and Zn's by 4%. No value here is corrected for that. In five defects' cells with the usual potentials, a cutoff of 600 eV or four k-points moved an element's in r²SCAN by under 1% on average. No larger cell was tried, and no second code has repeated a film.", "lab_check": "Against seven measured couplings of Zn, Ga and O in crystalline oxides and hydroxides, r²SCAN's median miss was 20%, which misses our bar of 15%, LAK's 20% and HSE06's 18%. r²SCAN's were 20 to 26% too small at three Ga, 43% at the one Zn, and up to 17% too large at three O. With semicore potentials, which we tried afterwards, its median miss was 18%. We found none at In or H, or in a film.", "series": "Quadrupole couplings: single H atoms in oxygen vacancies in amorphous In–Ga–Zn oxide (In:Ga:Zn = 1:1:2)", "cell": {"name": "cell 6, site 116", "atoms_with_no_defect": "In18 Ga18 Zn36 O90", "side_Å": 12.8, "film's_density_g/cm³": 5.67}, "charge": "+1", "hydrogen_is": "H on metal", "metals_about_the_vacant_site_in_the_perfect_film": "InZn3", "atoms_within_4_Å_of_the_defect_or_described_below,_by_their_numbers_in_this_cell,_xyz_in_Å": "the vacant site: -0.03 0.36 0.03; H 161: 0.00 0.00 0.00; Zn 38: 1.02 -0.69 1.10; In 6: -1.53 -0.96 -0.58; Zn 65: 0.75 2.11 -1.19; Zn 62: -1.11 1.64 1.87; O 82: -0.24 2.80 0.49; O 118: -2.23 0.85 -1.41; O 86: 0.05 0.40 2.74; O 153: -0.34 -1.88 -2.04; O 115: 2.48 0.52 1.40; O 127: 0.59 1.01 -2.91; O 154: 1.18 -2.47 1.46; O 142: -3.00 -1.01 0.93; Zn 47: 0.88 -0.84 -3.25; Zn 67: -3.12 2.16 -0.19; Ga 24: 1.84 1.10 3.01; O 135: 2.68 2.47 -1.19; O 91: -2.98 1.86 1.70; In 15: -1.42 1.56 -3.25; O 133: -0.47 3.38 -2.24; Zn 55: 3.66 1.32 0.18", "nuclei": [{"nucleus": "²H of atom 161", "is": "an H on metal", "neighbours_(and_how_many_O_each_metal_has)": "Zn at 1.65 Å (3 O), In at 1.90 Å (4 O); nearest O at 2.77 and 2.78 Å", "C_Q_MHz": {"r²SCAN": 0.054, "LAK": 0.056, "HSE06": 0.056}, "η": {"r²SCAN": 0.5, "LAK": 0.5, "HSE06": 0.52}}, {"nucleus": "¹⁷O of atom 82", "is": "the most changed O within 4 Å", "neighbours_(and_how_many_O_each_metal_has)": "Zn at 1.92 Å (4 O), Zn at 2.01 Å (3 O), Zn at 2.07 Å (4 O), Zn at 2.14 Å (4 O)", "from_the_defect_Å": 2.5, "in_the_perfect_film": "Zn at 1.86 Å (4 O), Zn at 1.99 Å (4 O), Zn at 2.01 Å (4 O), Zn at 2.18 Å (5 O)", "moved_from_there_Å": 0.22, "in_the_perfect_film_in_r²SCAN": {"C_Q_MHz": -1.88, "η": 0.84}, "C_Q_MHz": {"r²SCAN": 1.75, "LAK": 1.68, "HSE06": 1.79}, "η": {"r²SCAN": 0.94, "LAK": 0.95, "HSE06": 0.92}}, {"nucleus": "⁶⁷Zn of atom 38", "is": "the nearest metal to an H on metal", "neighbours": "O at 1.83, 1.91 and 2.20 Å; H at 1.65 Å; nearest metal Ga at 2.74 Å", "from_the_defect_Å": 1.65, "in_the_perfect_film": "O at 1.83, 1.92, 1.93 and 2.30 Å; nearest metal Ga at 2.73 Å", "moved_from_there_Å": 0.14, "in_the_perfect_film_in_r²SCAN": {"C_Q_MHz": 42.0, "η": 0.51}, "C_Q_MHz": {"r²SCAN": 33.0, "LAK": 33.7, "HSE06": 34.2}, "η": {"r²SCAN": 0.79, "LAK": 0.76, "HSE06": 0.8}}], "other_atoms_within_4_Å": {"columns": "the atom (and its neighbours), its distance from the defect in Å, C_Q in MHz in the perfect film in r²SCAN, the same here in r²SCAN, LAK and HSE06, and η here in r²SCAN", "rows": ["In 6 (4 O and 1 H, was 5 O) 1.90 221 171 171 182 0.83", "Zn 65 (4 O, was 5 O) 2.27 -9.7 23.1 23.7 23.5 0.17", "Zn 62 (3 O, was 4 O) 2.50 25.9 48.0 49.0 48.6 0.48", "O 118 (In2Zn2) 2.68 2.05 2.30 2.11 2.47 0.65", "O 86 (InGaZn2) 2.72 4.06 3.25 3.11 3.32 0.20", "O 153 (In2Zn2) 2.80 -3.23 -3.53 -3.25 -3.79 0.76", "O 115 (GaZn2) 2.86 4.81 5.30 4.93 5.47 0.44", "O 127 (InZn3) 3.07 -1.23 1.75 1.69 1.82 0.45", "O 154 (InZn2) 3.11 4.94 4.87 4.44 5.10 0.42", "O 142 (In2Ga) 3.30 5.83 6.05 5.73 6.30 0.40", "Zn 47 (4 O) 3.47 -26.3 -20.7 -21.0 -21.6 0.33", "Zn 67 (4 O) 3.59 -18.4 -16.2 -16.6 -17.3 0.20", "Ga 24 (4 O) 3.60 -13.0 17.3 17.4 -17.9 0.99", "O 135 (In2Zn2) 3.64 -3.50 -3.47 -3.33 -3.58 0.63", "O 91 (InZn3) 3.71 2.84 2.86 2.75 2.92 0.32", "In 15 (6 O) 3.76 -267 -294 -292 -310 0.86", "O 133 (InGaZn2) 3.81 2.43 2.05 1.89 2.15 0.94", "Zn 55 (4 O) 3.82 25.9 25.9 26.3 26.3 0.71"]}, "run_times": ["r²SCAN ground state, with core levels and field gradients, in VASP, 2 runs (162 atoms): 575 to 577 s each on 16 vCPUs (AMD EPYC, Intel Xeon).", "LAK ground state, with core levels and field gradients, in VASP (162 atoms): 756 s on 16 vCPUs (Intel Xeon).", "HSE06 ground state, with core levels and field gradients, in VASP (162 atoms): 2,825 s on 16 vCPUs (Intel Xeon)."]}